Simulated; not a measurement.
{"formula": "Ag3Au6Al", "space_group": "P2_1/m", "property": "orbital make-up of the electronic states", "method": {"name": "r²SCAN, with Löwdin's projections of the states", "program": "our DFT code", "known_error": "In our tests on 61 crystals, our DFT code and VASP agreed within 0.05 eV on a centre and 1 point on a share nine times in ten, but another choice of orbitals often changes a share by 10 to 60% of itself, and typically moves a centre by 0.1 eV, or by 0.3 for an early metal's d and 0.7 for a metal's p."}, "notes": ["Our DFT code projects the states on free atoms' orbitals, made orthogonal by Löwdin's method, and our own script averages over energy, so counts and shares are approximate.", "A shell's centre is the mean energy of the middle 80% of its filled states, over all its element's atoms, and its marks are the means around their 10% and 90% points. Its count includes its share of the bonds, so a formally empty shell has one too.", "Energies are from the Fermi level, and states are counted down to −12 eV, or −17 for Al 3p. A shell may have gaps between its marks, so its centre is a mean and needn't be a level. Weight in a distant band can pull a mark far out, and the centre too.", "Densities of states are of both spins, and are converged to about 5%, except beside narrow peaks and in dips. Those at the Fermi level are averaged over about 0.1 eV, so beside a steep edge they take in its tail.", "These states are calculated without spin–orbit coupling, which would split Au 5d."], "caution": "Some of these results are doubtful; see the notes after them.", "values": {"filled_shells": {"Ag 4d": {"electrons_per_atom": 9.9, "centre_eV": -4.59, "lower_mark_eV": -6.2, "upper_mark_eV": -3.1}, "Au 5d": {"electrons_per_atom": 9.7, "centre_eV": -4.7, "lower_mark_eV": -6.6, "upper_mark_eV": -2.8}, "Al 3p": {"electrons_per_atom": 2.5, "centre_eV": -4.74, "lower_mark_eV": -8.1, "upper_mark_eV": -0.7}}, "states_at_the_fermi_level_per_eV_per_atom": 0.28, "mean_states_per_eV_per_atom_in_ranges_from_the_fermi_level": {"−1.5 to 0 eV": 0.27, "−0.3 to 0 eV": 0.28, "0 to 0.3 eV": 0.27, "0 to 1.5 eV": 0.26}, "shares_at_the_fermi_level_percent": {"Au 5d": 19, "Al 3p": 14, "Ag 4d": 5, "the rest": 62}, "states_at_the_fermi_level_per_eV_per_atom_of_its_element": {"Ag 4d": 0.043, "Au 5d": 0.087, "Al 3p": 0.39}}, "structure": {"cell": {"a": 9.018, "b": 4.147, "c": 9.194, "beta": 92.29}, "sites": [["Ag", "2e", 0.0517, 0.25, 0.4014], ["Ag", "2e", 0.252, 0.25, 0.0162], ["Ag", "2e", 0.8464, 0.25, 0.7901], ["Au", "2e", 0.1505, 0.25, 0.7012], ["Au", "2e", 0.3766, 0.25, 0.3294], ["Au", "2e", 0.5486, 0.25, 0.8889], ["Au", "2e", 0.6554, 0.25, 0.1869], ["Au", "2e", 0.7308, 0.25, 0.4921], ["Au", "2e", 0.9516, 0.25, 0.0972], ["Al", "2e", 0.4355, 0.25, 0.619]], "relaxed_in": "r²SCAN", "starting_structure": "a calculated one from the Alexandria database"}, "ground_state": {"method": "r²SCAN", "program": "our DFT code", "energy_above_hull_meV_per_atom": 14, "magnetic_order": "none"}, "notes_on_the_results": {"notes": ["Within 1.5 eV of the Fermi level the density of states, per eV and atom and averaged over about 0.1 eV, is highest (0.30) at −0.30 eV. Within 1.5 eV of the Fermi level it is lowest (0.23) at +0.80 eV.", "The rest of the states lies in shells that aren't named, such as most elements' outer s, or in no orbital, as between the atoms. At the Fermi level it is so large that the named shells are a poor description. Most metals' empty p shells aren't projected on, so their neighbours' counts and shares take in part of that weight."]}, "run_times": {"this_property": ["Our DFT code, r²SCAN single point with density of states (20 atoms, 144 k-points, 896-point k-mesh for the density of states): 2.4 min on 16 vCPUs (Intel Xeon)."]}}